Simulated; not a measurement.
{"formula": "Ag2ZnGeS4", "space_group": "Pmn2_1", "property": "vacancy", "of": {"defect": "S vacancy", "site": ["S", "2a", 0, 0.3774, 0.8408], "charge": 0}, "method": {"name": "r²SCAN supercell, relaxed in a fixed cell", "program": "dft", "known_error": "In 25 pure metals the vacancy's energy was 0.3 eV from the measured one on average and up to 1.1 eV off, and five vacancies other than O's in compounds with a gap were 0.2 to 1.1 eV too low; no alloy or metallic compound was checked, and of magnetic compounds only two oxides, whose O vacancies were 0.3 and 0.9 eV too high."}, "notes": ["It is in a supercell of 64 atoms that repeats every 12.2 Å.", "In the compound the chemical potential of S is at most its element's, and wherever it is lower, the vacancy costs less by as much.", "Only the neutral defect was calculated, though in a crystal with a gap a charged one may cost less.", "An element's sites are numbered in the order in which the structure lists them.", "The remaining notes are on the crystal's structure and ground state.", "r²SCAN puts Cu's and Ag's filled d levels too high, so such a compound's gap is typically 0.6 to 1.1 eV too narrow, and can close."], "caution": "The crystal's structure or ground state is in some doubt; see the notes after the results.", "values": {"formation_energy_with_its_atom_put_in_its_element_eV": 1.69, "the_same_with_no_atom_moved_eV": 2.77, "element_as": "orthorhombic S₈ (space group Fddd)", "change_of_net_moment_muB": 0.0}, "structure": {"cell": {"a": 7.454, "b": 7.086, "c": 6.503}, "sites": [["Ag", "4b", 0.242, 0.1668, 0], ["Zn", "2a", 0, 0.3572, 0.4791], ["Ge", "2a", 0, 0.6607, 0.9846], ["S", "2a", 0, 0.3774, 0.8408], ["S", "2a", 0, 0.6516, 0.3269], ["S", "4b", 0.2446, 0.823, 0.8866]], "relaxed_in": "r²SCAN", "starting_structure": "a calculated one from the Alexandria database"}, "ground_state": {"method": "r²SCAN", "program": "dft", "energy_above_hull_meV_per_atom": 13, "magnetic_order": "none"}, "notes_on_the_results": {"notes": ["Of the sites that DFT relaxed, the cheapest is S1.", "Relaxing moves the nearest atoms: 1 Ge by 0.39 Å inwards; 1 Zn by 0.64 Å outwards; 2 Ag by 0.65 Å inwards. The distances that shorten by 0.4 Å or more, to under 3.6 Å, are 1 Ag–Ag from 3.61 to 2.76 Å, 2 Ag–Ge from 3.94 to 2.81 Å, 2 Ag–Zn from 3.84 to 3.42 Å and 1 S–Zn from 4.15 to 3.42 Å.", "The crystal's gap in r²SCAN is 1.20 eV, and the vacancy leaves no level deep in it, and no free electrons or holes. Its filled levels lie in the valence band or near it, so any electrons that it frees lie that low, which doesn't rule out a deep donor.", "A learned potential (PET-OMat) gave DFT its first guesses, and found no other low minimum by pushing the atoms around this vacancy. From the undistorted crystal, DFT reached the same energy. Also relaxed: S2 from a pushed guess, 0.20 eV higher (its largest move is Ag's 1.35 Å and its shortest new contact is Ag–Ge at 2.66 Å); S2 from its first guess, 0.39 eV higher (its largest move is Ge's 0.46 Å); S3, 0.40 eV higher (its largest move is Ag's 1.09 Å and its shortest new contact is Ag–Ge at 2.62 Å).", "The remaining notes are on the crystal's structure and ground state.", "The crystal lies 13 meV per atom above another structure of this formula, one from the Materials Project in space group I-4."]}, "run_times": {"this_property": ["The learned potential PET-OMat, relaxations of a supercell with a vacancy (63 atoms, 3 defect positions): 73 s on 16 vCPUs (AMD EPYC).", "r²SCAN relaxation in a fixed cell, 9 runs (4 k-points): from 32 s (63 atoms, 6 steps) to 1.8 min (63 atoms, 15 steps) on 16 vCPUs (Intel Xeon), summing to 8.5 min.", "r²SCAN single point, 18 runs (63 atoms): from 18 s (4 k-points) to 53 s (4 k-points, spin-polarised) on 16 vCPUs (Intel Xeon), summing to 11 min.", "r²SCAN single point, 4 runs: from 16 s (16 atoms, 16 k-points) to 66 s (63 atoms, 4 k-points) on 4 vCPUs (Intel Xeon), summing to 3.1 min.", "Together these used 5.6 vCPU-hours.", "Its runs, timed or not, include those on the perfect crystal, but not any shared ones behind its element's energy."]}}